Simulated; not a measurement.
{"formula": "C28H22Cl4O4", "space_group": "P-1", "property": "relaxed structure and formation energy", "method": {"name": "r²SCAN+rVV10", "program": "dft", "known_error": "On molecular and organic crystals with hydrogen in our tests, none with a Hubbard U, it put 14 formation energies 0.1 eV per atom below their measured enthalpies, and made volumes 5% too small, on average. Its competing phases and elements may have used any of our builds. Put on one zero, their energies agreed within 0.13 meV per atom in nine of ten, but about one magnetic run in fifty ended in another state."}, "notes": ["The hull is built from a list of measured and predicted phases of these elements, in the same method. Most of those were relaxed by a learned potential and then loosely by DFT, which in a few left the potential's cell as it was.", "The formation energy leaves out zero-point energy, which matters with so much hydrogen.", "The cohesive energy is relative to free atoms, and not to free molecules.", "An organic compound can lie far above the hull and still keep, since its bonds change only over high barriers.", "The groups are judged by their atoms' distances, and leave out bonds to metals.", "A label such as C1 counts that element's sites, in the structure's order.", "The formation energy is relative to graphite, H₂ molecules, O₂ molecules and Cl₂ molecules.", "Our list of phases has no other structure of this formula, so none was compared."], "caution": "Some of these results are doubtful; see the notes after them.", "values": {"formation_energy_eV_per_atom": -0.175, "energy_above_hull_meV_per_atom": 214, "cohesive_energy_eV_per_atom": 5.07, "band_gap_eV": 0.82, "gap_is_direct": false, "least_direct_gap_eV": 0.89, "density_g_per_cm3": 1.66, "volume_Å3_per_atom": 9.75, "magnetic_order": "none", "covalent_groups_of_non_metals_per_formula_unit": {"C16H16O2": 1, "C12H6Cl4O2": 1}, "dimensions_of_bonding": 0, "is_polar": false, "nearest_neighbours_Å": {"H–O": 1.0, "C–H": 1.08, "C–O": 1.25, "C–C": 1.36, "C–Cl": 1.73}, "neighbours": {"C1 and C11": "3 H at 1.09 Å and 1 C at 1.49 Å", "C2, C5, C10 and C14": "1 H at 1.08 Å and 2 C at 1.36 to 1.43 Å (C–C–C 121 to 123°)", "C3, C4, C7 and C13": "3 C at 1.36 to 1.49 Å", "C6 and C9": "1 O at 1.25 to 1.32 Å and 2 C at 1.41 to 1.46 Å", "C8 and C12": "2 C at 1.38 to 1.41 Å (122 to 123° apart) and 1 Cl at 1.73 Å", "H1, H2, H3, H4, H5, H7, H8, H9, H10 and H11": "1 C at 1.08 to 1.09 Å", "H6": "1 O at 1.00 Å, facing 1 O at 1.61 Å (O–H···O 162°)", "O1": "1 H at 1.00 Å and 1 C at 1.32 Å", "O2": "1 C at 1.25 Å", "Cl1 and Cl2": "1 C at 1.73 Å"}, "lowest_mixture_of_other_formulas": [{"formula": "C", "share_of_atoms": 0.44}, {"formula": "(H3O)Cl", "space_group": "R3m", "share_of_atoms": 0.345, "formation_energy_eV_per_atom": -0.969, "structure_is_from": "the Materials Project"}, {"formula": "CH4", "space_group": "I-43m", "share_of_atoms": 0.215, "formation_energy_eV_per_atom": -0.258, "structure_is_from": "the Materials Project"}], "energy_above_that_mixture_meV_per_atom": 214}, "structure": {"cell": {"a": 7.565, "b": 8.628, "c": 10.164, "alpha": 97.81, "beta": 103.65, "gamma": 114.59}, "sites": [["C", "2i", 0.0042, 0.2584, 0.4044], ["C", "2i", 0.0145, 0.1291, 0.1726], ["C", "2i", 0.0366, 0.0146, 0.9427], ["C", "2i", 0.0561, 0.8927, 0.7163], ["C", "2i", 0.1616, 0.1892, 0.9344], ["C", "2i", 0.1906, 0.0706, 0.7129], ["C", "2i", 0.2349, 0.2191, 0.8256], ["C", "2i", 0.2647, 0.7916, 0.1793], ["C", "2i", 0.3073, 0.9329, 0.2899], ["C", "2i", 0.3373, 0.8157, 0.0677], ["C", "2i", 0.3558, 0.3997, 0.8118], ["C", "2i", 0.437, 0.1025, 0.2824], ["C", "2i", 0.4624, 0.9861, 0.0598], ["C", "2i", 0.4872, 0.8718, 0.8283], ["H", "2i", 0.0901, 0.2431, 0.5001], ["H", "2i", 0.1007, 0.3837, 0.3872], ["H", "2i", 0.1168, 0.2622, 0.1739], ["H", "2i", 0.1297, 0.7372, 0.5761], ["H", "2i", 0.1964, 0.3027, 0.0156], ["H", "2i", 0.2575, 0.9941, 0.4702], ["H", "2i", 0.2696, 0.4214, 0.7198], ["H", "2i", 0.294, 0.6993, 0.9868], ["H", "2i", 0.3898, 0.5002, 0.9046], ["H", "2i", 0.3876, 0.7374, 0.8254], ["H", "2i", 0.4992, 0.4161, 0.7945], ["O", "2i", 0.2221, 0.8955, 0.388], ["O", "2i", 0.2663, 0.1008, 0.6166], ["Cl", "2i", 0.1155, 0.5798, 0.1882], ["Cl", "2i", 0.4988, 0.7172, 0.5837]], "relaxed_in": "r²SCAN+rVV10", "before_relaxation": {"source": "a measured one from the Crystallography Open Database", "space_group": "P-1", "cell": {"a": 7.713, "b": 8.793, "c": 10.319, "alpha": 97.99, "beta": 102.76, "gamma": 115.57}, "sites": [["C", "2i", 0.0056, 0.2649, 0.4039], ["C", "2i", 0.0166, 0.129, 0.1704], ["C", "2i", 0.0343, 0.0137, 0.9431], ["C", "2i", 0.0531, 0.8926, 0.7189], ["C", "2i", 0.1589, 0.1874, 0.9332], ["C", "2i", 0.1843, 0.0684, 0.714], ["C", "2i", 0.2303, 0.2161, 0.8254], ["C", "2i", 0.2677, 0.7924, 0.1788], ["C", "2i", 0.3122, 0.9319, 0.287], ["C", "2i", 0.3395, 0.8172, 0.0677], ["C", "2i", 0.3592, 0.4036, 0.8107], ["C", "2i", 0.4384, 0.0999, 0.2798], ["C", "2i", 0.4621, 0.9855, 0.0597], ["C", "2i", 0.4873, 0.8732, 0.8309], ["H", "2i", 0.0791, 0.2542, 0.4871], ["H", "2i", 0.0887, 0.3725, 0.3855], ["H", "2i", 0.1015, 0.242, 0.1686], ["H", "2i", 0.1151, 0.7353, 0.5856], ["H", "2i", 0.1913, 0.2831, 0.0035], ["H", "2i", 0.2731, 0.9843, 0.4484], ["H", "2i", 0.2895, 0.4181, 0.7279], ["H", "2i", 0.3057, 0.7208, 0.9977], ["H", "2i", 0.3788, 0.4895, 0.8888], ["H", "2i", 0.4029, 0.76, 0.8324], ["H", "2i", 0.4884, 0.4182, 0.8064], ["O", "2i", 0.2282, 0.8945, 0.3871], ["O", "2i", 0.2589, 0.0982, 0.6177], ["Cl", "2i", 0.1189, 0.5822, 0.1873], ["Cl", "2i", 0.4982, 0.7228, 0.5878]]}}, "measured": ["Measured at 100 K: a = 7.713 Å, b = 8.793 Å, c = 10.319 Å, α = 97.99°, β = 102.76° and γ = 115.57° (The Journal of organic chemistry, 2022; COD 4039011). The relaxed volume is 4.8% smaller. In the measured cell, the relaxed fractional coordinates put every atom but H within 0.07 Å of its measured place, and every H within 0.30 Å. A measured place of H is often rough, above all where it was found with X-rays, which hardly see H and put it too near the atom that it is bonded to."], "notes_on_the_results": {"notes": ["DFT reaches this structure both by itself and after a learned potential has taken the relaxation's first steps. No distortion of lower symmetry was looked for, except any that an order of spins or orbitals brings, so the crystal may be unstable against one.", "The strongest bonds, judged by their lengths, form separate C₁₆H₁₆O₂ and C₁₂H₆O₂Cl₄ groups, and the shortest contact between those is H–O at 1.61 Å. Between atoms other than H it is O–O at 2.58 Å.", "No moments survive from a start with parallel spins.", "The band gap is indirect, from the zone-boundary point k = (0.5, 0, −0.5) to the zone-boundary point k = (0.5, −0.5, 0). The least direct gap lies at the zone-boundary point k = (0.5, 0, 0). Here k is in the reciprocal axes of the conventional cell.", "In our tests on crystals of molecules, so narrow a gap in r²SCAN+rVV10 was typically 25 to 40% narrower than HSE06's, which may itself be too narrow."]}, "run_times": {"relaxation_and_ground_state": ["The learned potential PET-MAD, first guess at the structure, which DFT may not use (58 atoms): 41 s on 4 vCPUs (AMD EPYC).", "r²SCAN+rVV10 single point, 2 runs (58 atoms, 18 k-points, spin-polarised): 12 to 15 s each on 16 vCPUs (AMD EPYC).", "r²SCAN+rVV10 relaxation, 4 runs (58 atoms): from 18 s (40 k-points, 2 steps) to 67 s (40 k-points, 15 steps) on 16 vCPUs (AMD EPYC), summing to 2.2 min.", "r²SCAN+rVV10 single point with band energies, 3 runs (58 atoms, 48 k-points): from 20 s (bands at 45 k-points) to 40 s (bands at 156 k-points) on 16 vCPUs, summing to 81 s.", "Together these used 67 vCPU-minutes."]}}